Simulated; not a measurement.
{"material": "amorphous Zn₅₂Ga₂₄Al₁₇Zr₇ oxide", "nominal_atomic_percent": {"Al": 7.47, "Ga": 10.55, "O": 56.04, "Zn": 22.86, "Zr": 3.08}, "how_its_cells_were_made": "The learned potential PET-MAD-S 1.6 cooled 6 melts of about 100 atoms (starting temperature 3100 to 3600 K) at 67 to 80 K/ps, with its pressure corrected to DFT's, to 45% of their starting temperature, and then to 300 K in a few ps. VASP, in r²SCAN+rVV10 without spin, then relaxed each glass's atoms and volume at 0 K. Springs kept the hot anions from pairing. So fast a quench leaves more disorder than a real glass has, and the composition may really crystallise or unmix.", "cell": "Number 4 of 6. One cell's values scatter about the glass's.", "atoms_in_the_cell": {"Al": 8, "Ga": 10, "O": 55, "Zn": 22, "Zr": 3}, "structure": {"method": "A learned potential's quench, last relaxed in r²SCAN+rVV10 by our DFT code.", "cubic_cell_side_angstrom": 10.698, "positions_angstrom": {"Al": [[7.41, 7.22, 9.62], [4.07, 5.31, 8.65], [10.38, 7.52, 9.93], [0.25, 7.43, 5.36], [6.78, 4.04, 2.63], [3.0, 10.18, 0.92], [0.63, 10.4, 9.32], [3.76, 4.97, 2.93]], "Ga": [[4.33, 1.42, 5.94], [4.49, 8.93, 5.92], [9.62, 4.21, 5.77], [1.04, 5.62, 7.62], [0.12, 0.77, 1.31], [4.64, 7.23, 0.5], [1.88, 0.38, 6.86], [7.31, 3.05, 7.02], [9.12, 3.11, 3.1], [8.45, 10.05, 9.6]], "O": [[7.39, 8.79, 10.46], [4.27, 3.93, 9.71], [9.64, 8.58, 5.66], [2.75, 2.12, 6.51], [5.78, 7.66, 1.91], [2.97, 4.88, 4.52], [5.24, 5.4, 7.3], [4.2, 9.1, 0.07], [3.34, 6.61, 9.73], [2.87, 9.71, 2.59], [1.5, 1.59, 2.4], [7.8, 10.33, 7.87], [3.36, 3.59, 1.99], [6.76, 10.38, 2.38], [5.5, 5.04, 3.22], [10.53, 10.14, 2.53], [10.09, 9.06, 9.17], [6.11, 1.78, 6.33], [1.07, 7.9, 3.9], [0.68, 4.91, 1.21], [4.67, 1.41, 4.09], [8.91, 7.95, 2.79], [9.03, 2.39, 6.82], [7.05, 0.67, 10.23], [4.48, 0.85, 8.56], [10.23, 2.99, 4.49], [8.36, 0.11, 4.95], [0.67, 1.03, 8.15], [9.54, 2.21, 1.59], [2.03, 9.68, 8.36], [8.9, 6.6, 10.31], [3.38, 6.44, 1.9], [1.48, 10.68, 0.16], [0.51, 6.11, 9.24], [6.92, 3.48, 0.94], [7.31, 2.53, 3.47], [4.16, 7.52, 4.77], [7.16, 7.23, 5.07], [6.09, 9.73, 5.44], [1.3, 7.22, 6.75], [7.82, 4.56, 6.14], [0.82, 7.79, 0.53], [5.98, 6.29, 10.09], [0.77, 0.2, 5.39], [9.58, 3.42, 9.67], [4.42, 8.27, 7.62], [4.1, 0.93, 0.84], [0.41, 4.07, 6.91], [9.72, 0.6, 10.32], [7.6, 7.53, 7.88], [6.99, 2.97, 8.84], [8.37, 4.81, 2.85], [3.46, 10.43, 5.98], [2.77, 5.08, 7.46], [10.07, 5.91, 5.13]], "Zn": [[9.36, 9.54, 3.9], [10.43, 2.64, 8.18], [1.41, 3.41, 1.92], [6.36, 0.89, 8.27], [6.13, 4.32, 10.08], [9.99, 4.99, 10.63], [0.11, 8.12, 2.21], [4.06, 9.74, 8.85], [3.58, 1.78, 2.57], [6.87, 6.13, 6.7], [5.81, 7.03, 3.69], [8.61, 6.4, 3.93], [9.88, 1.21, 5.56], [7.46, 8.55, 1.74], [1.94, 6.15, 0.44], [2.14, 3.74, 5.81], [1.5, 10.55, 3.68], [4.12, 2.1, 9.96], [2.56, 7.81, 8.15], [3.94, 5.87, 5.91], [2.89, 7.88, 3.26], [5.77, 10.47, 0.7]], "Zr": [[6.59, 0.67, 4.07], [8.25, 2.29, 10.59], [7.81, 8.96, 6.36]]}}, "density": {"method": "The volume that VASP's r²SCAN+rVV10 gave after the learned potential's quench.", "known_error": "It was 4% from the measured density (root mean square) in 45 oxide glasses and dense films.", "g_per_cm3": 4.75}, "thermal_conductivity": {"method": "Calculated by the harmonic theory of Allen and Feldman, in r²SCAN+rVV10 without spin, by our plane-wave PAW DFT code. That relaxed the cell's atoms again at its volume, to 0.003 eV/Å, and found its force constants by perturbation theory, at 500 eV and Γ. They were interpolated to 4×4×4 wavevectors, with the long-ranged forces of the Born charges. A mode's diffusivity sums its couplings to the others by the heat flux, and we gave that sum's delta function a Gaussian's standard deviation of 1.1 meV, which is four spacings of the lower half of the modes. The modes have Bose–Einstein statistics, and the structure is frozen at every temperature. Anharmonicity, the long free paths of sound waves, any electrons' heat and a film's interfaces are left out.", "known_error": "It usually reads low, and it failed its check on films. For about 55 bulk oxide glasses at room temperature, it gave a median 0.8 of the measured value, and 0.65 to 1.1 for eight in ten. About a quarter of those were measured as diffusivities, which we multiplied by our own heat capacities. For 19 oxide and nitride films the median was 0.8 too, but that range was 0.5 to 1.6, and it predicted the changes between one laboratory's films no better than assuming none. In–Zn and In–Ga–Zn oxides read 0.45 to 0.75, and no oxide of Hf or Zr could be checked. Other temperatures are nearly unchecked, and the cold values can be much lower still, as Si₃N₄'s was at 100 K.", "at_300_k_w_per_m_k": 0.774, "along_x_y_and_z_at_300_k_w_per_m_k": [0.791, 0.771, 0.76], "by_temperature_w_per_m_k": {"100 K": 0.444, "150 K": 0.578, "200 K": 0.668, "250 K": 0.73, "300 K": 0.774, "400 K": 0.829, "500 K": 0.86, "600 K": 0.879}}, "dielectric_response": {"method": "Perturbation theory in r²SCAN+rVV10 by our DFT code, on a shifted 2×2×2 mesh, with the ions' part from the harmonic modes at Γ. One soft mode can dominate that part in a cell.", "known_error": "These weren't themselves checked against measurements. In 356 oxide cells both constants were a median 2% above those of a method in VASP, whose static constant erred by about 25% against measured oxides. That one was 1.6 to 1.8 times too high for five of nine films with much La or Zr, and only 0.4 to 0.6 of the four highest measured constants, those of Nb₂O₅, SrTa₂O₆, LaLuO₃ and a bismuth borate.", "electronic_dielectric_constant": 3.52, "static_dielectric_constant": 10.0, "mean_born_charges_e": {"Al": 2.75, "Ga": 2.88, "O": -2.0, "Zn": 2.05, "Zr": 4.67}}, "run_times": ["r²SCAN+rVV10 relaxation, perturbation theory with a field and Allen–Feldman sums in our DFT code (98 atoms): 553 s on 16 vCPUs (AMD EPYC)."]}